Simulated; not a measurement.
{"formula": "LaAu4In", "space_group": "F-43m", "property": "plasma frequency and Fermi velocity", "method": {"name": "r²SCAN", "program": "The DFT code and BoltzTraP2 26.3.1", "known_error": "In our tests on 28 metals, its plasma frequencies missed the measured ones by 13% in the median and were mostly too high, most of all in the magnets Fe and FeSn, at 1.7 and 2.6 times the measured."}, "notes": ["BoltzTraP2 interpolated the bands from 364 irreducible k-points. The sums over the Fermi surface are at 300 K, without spin–orbit coupling. The plasma frequency is Drude's, unscreened. All electrons are taken to have one mean free path λ, which isn't calculated. Correlations that make electrons heavier are left out."], "values": {"plasma_frequency_eV": 1.56, "rms_fermi_velocity_1e5_m_per_s": 3.71, "resistivity_times_mean_free_path_1e-16_ohm_m2": 79.0}, "structure": {"cell": {"a": 7.989}, "sites": [["La", "4a", 0, 0, 0], ["Au", "16e", 0.6245, 0.6245, 0.6245], ["In", "4c", 0.25, 0.25, 0.25]], "relaxed_in": "r²SCAN", "starting_structure": "a calculated one from the Alexandria database"}, "ground_state": {"method": "r²SCAN", "program": "dft", "energy_above_hull_meV_per_atom": 106, "magnetic_order": "none"}, "notes_on_the_results": {"notes": ["On their own k-mesh, these sums have 0.14 states per eV and atom at the Fermi level."]}, "run_times": {"this_property": ["r²SCAN single point with band energies, 3 runs (6 atoms, 7×7×7 k-mesh): from 10 s (bands at 29 k-points) to 21 s (bands at 145 k-points) on 4 vCPUs (AMD EPYC), summing to 48 s.", "r²SCAN single point with band energies, 4 runs (6 atoms, 7×7×7 k-mesh): from 9 s (bands at 364 k-points) to 14 s (bands at 320 k-points) on 16 vCPUs (AMD EPYC), summing to 49 s.", "BoltzTraP2, band interpolation and Boltzmann transport, 4 runs (6 atoms, 5 bands): from 5 s (29 irreducible k-points) to 8 s (364 irreducible k-points) on 4 vCPUs (AMD EPYC), summing to 23 s.", "Together these used 18 vCPU-minutes."]}}